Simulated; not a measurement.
{"formula": "Ac2MgSnO6", "space_group": "P2_1/c", "property": "effective masses", "method": {"name": "r²SCAN without spin–orbit coupling or phonons, as the bare bands' conductivity masses, averaged over each edge's carriers at 300 K", "program": "The DFT code and BoltzTraP2 26.3.1", "known_error": "In our tests against HSE06 with spin–orbit coupling, r²SCAN's mean masses were 8% off for the electrons of 12 semiconductors and 13% off for the holes of nine, which were mostly too light."}, "notes": ["A carrier's mass is the harmonic mean over directions.", "The distance to the next band is the least at one k-point, among the states within 0.1 eV of the edge.", "Coordinates of k are in the reciprocal axes of the conventional cell.", "The remaining notes are on the crystal's structure and ground state.", "The gap in r²SCAN is typically 20 to 30% too narrow, by our tests."], "structure": {"cell": {"a": 5.771, "b": 5.756, "c": 9.972, "beta": 125.32}, "sites": [["Mg", "2a", 0, 0, 0], ["Ac", "4e", 0.2439, 0.0218, 0.7497], ["Sn", "2d", 0.5, 0, 0.5], ["O", "4e", 0.1885, 0.2235, 0.4621], ["O", "4e", 0.2389, 0.7254, 0.4617], ["O", "4e", 0.3221, 0.0123, 0.2516]], "relaxed_in": "r²SCAN", "starting_structure": "a calculated one from the Alexandria database"}, "values": {"electron_mass_mₑ": 0.41, "electron_masses_by_direction_mₑ": {"along b": 0.37, "at 8° from the normal to the ab plane": 0.42, "at 8° from a": 0.44}, "electron_density_of_states_mass_mₑ": 0.4, "effective_density_of_conduction_states_at_300_K_per_cm3": 6.4e+18, "conduction_bottom_at": "Γ", "distance_to_the_next_conduction_band_eV": 0.73, "hole_mass_mₑ": 2.0, "hole_masses_by_direction_mₑ": {"at 26° from [101]": 1.6, "along b": 1.7, "at 9° from [10−1]": 3.1}, "hole_density_of_states_mass_mₑ": 1.9, "effective_density_of_valence_states_at_300_K_per_cm3": 6.4e+19, "valence_top_at": "zone-boundary point k = (0.5, 0, 0)", "distance_to_the_next_valence_band_eV": 0.03}, "ground_state": {"method": "r²SCAN", "program": "dft", "energy_above_hull_meV_per_atom": 0, "magnetic_order": "none"}, "run_times": {"this_property": ["r²SCAN single point with band energies, 6 runs (20 atoms, 36 k-points): from 8 s (bands at 63 k-points) to 49 s (bands at 291 k-points) on 16 vCPUs, summing to 2.7 min.", "BoltzTraP2, band interpolation and Boltzmann transport (20 atoms, 7 bands, 633 irreducible k-points): 23 s on 4 vCPUs (Intel Xeon).", "Together these used 45 vCPU-minutes."]}}